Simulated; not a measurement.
{"formula": "BaMg2Ga2", "space_group": "I4/mmm", "property": "optical response and colour of a metal", "method": {"name": "r²SCAN", "program": "dft", "known_error": "In our tests on 21 metals, its reflectance near 633 nm missed the measured one by 4 percentage points in the median, but by 19 to 28 in copper, TiN and AuAl₂, and in an earlier test by 38 in VN."}, "notes": ["The spectrum is that of independent particles, without local fields or spin–orbit coupling. The free electrons' damping isn't calculated, but taken as 0.1 eV. The transitions between bands are smeared by 0.1 eV, and their lifetimes, which would smooth peaks and dips, are left out.", "A reflectance is a flat surface's at normal incidence, and the colour is that of its mirror reflection in daylight. They and ε are means over polarisations. The film is free-standing and has that mean ε, and the sunlight is AM1.5G. The sphere is far smaller than the wavelength, and a value for a range is a mean over photon energy. The dip is the lowest clear local minimum from 390 to 750 nm, and its place is only rough.", "The lowest plasmon is taken as the first energy at which ε₁ rises through zero with an ε₂ under 2, or under 5 if that zero is sharp. The strongest peak of energy loss can lie far higher. Over 8 eV ε₁ often grazes zero, so the plasmon can be many eV wide, and another zero could have counted. Its energy hasn't been tested against measurement."], "structure": {"cell": {"a": 4.722, "c": 11.565}, "sites": [["Ba", "2a", 0, 0, 0], ["Mg", "4d", 0, 0.5, 0.25], ["Ga", "4e", 0, 0, 0.3894]], "relaxed_in": "r²SCAN", "starting_structure": "a calculated one from the Open Quantum Materials Database"}, "values": {"unscreened_plasma_energy_of_free_electrons_eV": 4.67, "least_unscreened_plasma_energy_over_polarisations_eV": 4.16, "polarisation_of_plasmon_and_onset": "along c", "lowest_plasmon_eV": 10.82, "interband_onset_eV": null, "reflectance_percent": {"450 nm": 50, "550 nm": 55, "633 nm": 58, "650 nm": 59}, "permittivity_at_633_nm": {"ε1": -5.1, "ε2": 18}, "dip_in_reflectance": {"wavelength_nm": 400, "reflectance_percent": 42}, "interband_ε2": {"0.5 eV": 23, "0.75 eV": 16, "1 eV": 18, "1.25 eV": 18, "1.5 eV": 18, "2 eV": 17, "3 eV": 8.9, "5 eV": 4.3}, "plasmonic_quality_−ε1/ε2_at_633_nm": 0.28, "colour_CIELAB": {"L*": 79, "a*": 0, "b*": 6, "C*": 6}, "sunlight_absorbed_by_an_opaque_piece_percent": 43, "daylight_through_a_10_nm_film_percent": 29, "width_of_hyperbolic_range_eV": 0.0, "absorption_of_a_small_sphere_in_water_um2_per_um3": {"400 to 700 nm": 21, "700 to 1350 nm": 6.5}, "mean_interband_ε2_from_800_to_2500_nm": 18}, "ground_state": {"method": "r²SCAN", "program": "dft", "energy_above_hull_meV_per_atom": 0, "magnetic_order": "none"}, "notes_on_the_results": {"notes": ["The free electrons' plasma energy is 4.67 eV (4.2 across c and 5.6 along c). The plasmon is given for light polarised along c, where the crystal conducts best. With the transitions between bands, the lowest plasmon lies at 10.82 eV, where that polarisation's ε₁ rises through zero and ε₂, with the free electrons' part, is 0.27.", "Up to 8 eV, the mean ε₂ of the transitions between bands has a local peak of 24 at 1.7 eV. For light polarised along c, the ε₂ of the transitions between bands is already over 1 at 0.3 eV, the lowest energy that is looked at, so no onset is given. A clear window, in which it stays under 1 just above the plasmon, is looked for only where the plasmon lies under 5 eV.", "At 633 nm, depending on the polarisation, it reflects 58% across c and 60% along c, a contrast of 3 points by the unrounded values.", "Between 0.5 and 5 eV, a small sphere of it in water absorbs with its most prominent peak at 2.96 eV, where its cross-section for each volume is 33 μm² per μm³ and ε is −3.3 + 9.3i for the polarisation that absorbs most. By 5 eV that cross-section has risen further, to 131. The sphere's plasmon needs ε₁ near −3.5 and a small ε₂.", "From 0.99 eV to 1.77 eV, ε₁ is negative for one polarisation and positive for another, and that is the widest of several such stretches. But to count as hyperbolic it has to be larger in size than ε₂ in both, and no such range is 0.05 eV wide. Within that stretch it comes nearest at 1.67 eV, where ε is 5.8 + 24i across c and −5.0 + 22i along c."]}, "run_times": {"this_property": ["r²SCAN single point with independent-particle optics (5 atoms, 512 k-points, 71 bands, k·p interpolation between the k-points): 46 s on 4 vCPUs (AMD EPYC)."]}}